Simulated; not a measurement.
{"formula": "C22H26CuF6N6O2Si", "space_group": "P-1", "property": "electric field gradients and quadrupole couplings", "method": {"name": "r²SCAN+rVV10", "program": "dft", "known_error": "In our tests on 74 crystals, none a known magnet or with a U, 83 quadrupole couplings lay typically 10% from the measured ones, but small ones can be far off, and in four salts with nearly degenerate d orbitals Fe's Mössbauer splittings were mostly 1.6 to 3 times too large."}, "notes": ["The gradients are for atoms at rest. Vzz is the tensor's principal value of largest size. A coupling is the size of eQVzz/h, for the isotope's tabulated quadrupole moment Q (Stone, IAEA, INDC(NDS)-0833, 2021). A site's number counts its element's sites in the structure's order.", "The gradients are those of the magnetic state, whose order, uneven filling of the orbitals or slight distortion can give a site a gradient or an asymmetry that the structure's symmetry forbids. Where it makes a site's atoms differ, the largest is given. An NQR line leaves out the hyperfine field of that order, which would split it.", "Our tests had no ²H, and no ¹⁴N in a molecule. Where water or a CH₃, NH₃ or NH₄ group turns, a measured coupling is an average, and can be far smaller.", "The remaining notes are on the crystal's structure and ground state.", "Without a U, the gap in r²SCAN+rVV10 of a compound with moments on an open d shell can be several times too narrow.", "r²SCAN+rVV10 can choose the wrong magnetic order, or give one to a crystal that really has none."], "caution": "Some of these results are doubtful; see the notes after them.", "structure": {"cell": {"a": 7.884, "b": 8.312, "c": 9.763, "alpha": 112.2, "beta": 90.78, "gamma": 100.58}, "sites": [["N", "2i", 0.1255, 0.0559, 0.8413], ["N", "2i", 0.2063, 0.908, 0.0335], ["N", "2i", 0.2421, 0.7994, 0.7785], ["H", "2i", -0.0004, 0.4581, 0.1584], ["H", "2i", 0.0372, 0.4783, 0.3447], ["H", "2i", 0.0604, 0.3007, 0.9018], ["H", "2i", 0.1612, 0.3473, 0.6742], ["H", "2i", 0.2045, 0.5707, 0.2596], ["H", "2i", 0.2002, 0.0169, 0.2598], ["H", "2i", 0.25, 0.3024, 0.2466], ["H", "2i", 0.2754, 0.1093, 0.4841], ["H", "2i", 0.2873, 0.7044, 0.694], ["H", "2i", 0.3024, 0.8364, 0.5314], ["H", "2i", 0.4118, 0.852, 0.3113], ["H", "2i", 0.4478, 0.6185, 0.8397], ["H", "2i", 0.47, 0.3576, 0.9031], ["Cu", "1a", 0, 0, 0], ["Si", "1h", 0.5, 0.5, 0.5], ["C", "2i", 0.0962, 0.4599, 0.2405], ["C", "2i", 0.1141, 0.2022, 0.8157], ["C", "2i", 0.1666, 0.2264, 0.69], ["C", "2i", 0.2003, 0.933, 0.7437], ["C", "2i", 0.2304, 0.0906, 0.5824], ["C", "2i", 0.246, 0.9418, 0.6076], ["C", "2i", 0.2585, 0.9266, 0.1714], ["C", "2i", 0.2794, 0.8051, 0.9179], ["C", "2i", 0.3747, 0.8357, 0.1992], ["C", "2i", 0.3946, 0.7027, 0.9364], ["C", "2i", 0.4405, 0.7181, 0.0781], ["O", "2i", 0.1514, 0.2951, 0.1816], ["F", "2i", 0.2933, 0.5138, 0.5436], ["F", "2i", 0.4255, 0.2963, 0.3618], ["F", "2i", 0.4784, 0.5964, 0.3787]], "relaxed_in": "r²SCAN+rVV10", "starting_structure": "a measured one from the Crystallography Open Database"}, "values": {"sites": {"N1": {"Vzz_1e21_V_per_m2": -4.98, "asymmetry": 0.54, "isotope": "14N", "quadrupole_coupling_size_MHz": 2.46, "highest_NQR_line_MHz": 2.17}, "N2": {"Vzz_1e21_V_per_m2": -5.02, "asymmetry": 0.49, "isotope": "14N", "quadrupole_coupling_size_MHz": 2.48, "highest_NQR_line_MHz": 2.16}, "N3": {"Vzz_1e21_V_per_m2": -7.6, "asymmetry": 0.55, "isotope": "14N", "quadrupole_coupling_size_MHz": 3.76, "highest_NQR_line_MHz": 3.33}, "H1": {"Vzz_1e21_V_per_m2": 2.78, "asymmetry": 0.09, "isotope": "2H", "quadrupole_coupling_size_MHz": 0.192, "highest_NQR_line_MHz": 0.149}, "H2": {"Vzz_1e21_V_per_m2": 2.69, "asymmetry": 0.09, "isotope": "2H", "quadrupole_coupling_size_MHz": 0.186, "highest_NQR_line_MHz": 0.143}, "H3": {"Vzz_1e21_V_per_m2": 2.86, "asymmetry": 0.08, "isotope": "2H", "quadrupole_coupling_size_MHz": 0.198, "highest_NQR_line_MHz": 0.152}, "H4": {"Vzz_1e21_V_per_m2": 2.87, "asymmetry": 0.06, "isotope": "2H", "quadrupole_coupling_size_MHz": 0.198, "highest_NQR_line_MHz": 0.152}, "H5": {"Vzz_1e21_V_per_m2": 2.74, "asymmetry": 0.08, "isotope": "2H", "quadrupole_coupling_size_MHz": 0.189, "highest_NQR_line_MHz": 0.146}, "H6": {"Vzz_1e21_V_per_m2": 2.86, "asymmetry": 0.09, "isotope": "2H", "quadrupole_coupling_size_MHz": 0.197, "highest_NQR_line_MHz": 0.153}, "H7": {"Vzz_1e21_V_per_m2": 3.62, "asymmetry": 0.16, "isotope": "2H", "quadrupole_coupling_size_MHz": 0.25, "highest_NQR_line_MHz": 0.198}, "H8": {"Vzz_1e21_V_per_m2": 2.83, "asymmetry": 0.04, "isotope": "2H", "quadrupole_coupling_size_MHz": 0.196, "highest_NQR_line_MHz": 0.149}, "H9": {"Vzz_1e21_V_per_m2": 2.84, "asymmetry": 0.26, "isotope": "2H", "quadrupole_coupling_size_MHz": 0.196, "highest_NQR_line_MHz": 0.16}, "H10": {"Vzz_1e21_V_per_m2": 2.76, "asymmetry": 0.09, "isotope": "2H", "quadrupole_coupling_size_MHz": 0.191, "highest_NQR_line_MHz": 0.147}, "H11": {"Vzz_1e21_V_per_m2": 2.92, "asymmetry": 0.06, "isotope": "2H", "quadrupole_coupling_size_MHz": 0.202, "highest_NQR_line_MHz": 0.155}, "H12": {"Vzz_1e21_V_per_m2": 2.71, "asymmetry": 0.09, "isotope": "2H", "quadrupole_coupling_size_MHz": 0.188, "highest_NQR_line_MHz": 0.145}, "H13": {"Vzz_1e21_V_per_m2": 2.85, "asymmetry": 0.03, "isotope": "2H", "quadrupole_coupling_size_MHz": 0.197, "highest_NQR_line_MHz": 0.15}, "Cu": {"Vzz_1e21_V_per_m2": -9.72, "asymmetry": 0.21, "Vzz_axis": "at 89° to its shortest bond (to N)", "isotope": "63Cu", "quadrupole_coupling_size_MHz": 51.7, "highest_NQR_line_MHz": 26.0}, "Si": {"Vzz_1e21_V_per_m2": -1.11, "asymmetry": 0.26}, "C1": {"Vzz_1e21_V_per_m2": 3.98, "asymmetry": 0.17}, "C2": {"Vzz_1e21_V_per_m2": -2.82, "asymmetry": 0.89}, "C3": {"Vzz_1e21_V_per_m2": 2.67, "asymmetry": 0.11}, "C4": {"Vzz_1e21_V_per_m2": -2.27, "asymmetry": 0.67}, "C5": {"Vzz_1e21_V_per_m2": 4.03, "asymmetry": 0.01}, "C6": {"Vzz_1e21_V_per_m2": 2.22, "asymmetry": 0.52}, "C7": {"Vzz_1e21_V_per_m2": -2.98, "asymmetry": 0.94}, "C8": {"Vzz_1e21_V_per_m2": -2.23, "asymmetry": 0.64}, "C9": {"Vzz_1e21_V_per_m2": 2.48, "asymmetry": 0.04}, "C10": {"Vzz_1e21_V_per_m2": 2.38, "asymmetry": 0.52}, "C11": {"Vzz_1e21_V_per_m2": 3.95, "asymmetry": 0.03}, "O": {"Vzz_1e21_V_per_m2": -17.3, "asymmetry": 0.84, "isotope": "17O", "quadrupole_coupling_size_MHz": 10.7, "highest_NQR_line_MHz": 2.9}, "F1": {"Vzz_1e21_V_per_m2": 10.9, "asymmetry": 0.26}, "F2": {"Vzz_1e21_V_per_m2": 10.8, "asymmetry": 0.19}, "F3": {"Vzz_1e21_V_per_m2": 11.8, "asymmetry": 0.09}}}, "ground_state": {"method": "r²SCAN+rVV10", "program": "dft", "energy_above_hull_meV_per_atom": 207, "magnetic_order": "ferromagnetic", "kind_of_order_is_decided_in_this_method": false}, "notes_on_the_results": {"notes": ["By Löwdin's projections, Cu's d orbitals hold 9.33 electrons, and dxy + dx²−y² − (dxz + dyz)/2 − dz² is −0.56, with z along the axis of Vzz. These counts move charge from anions to cations, so they compare only between sites with like neighbours, and to about 0.03 electron. A positive imbalance makes Vzz more positive, but uneven p orbitals, which aren't counted, often outweigh it.", "Where the asymmetry is near 1, Vzz's sign and axis say little.", "The remaining notes are on the crystal's structure and ground state.", "The magnetic order is undecided, since the lowest states are too close to rank with confidence. The spins lie 7.9 Å or more apart and hardly couple, so they would be paramagnetic at all but the lowest temperatures."]}, "run_times": {"this_property": ["r²SCAN+rVV10 single point with electric field gradients (64 atoms, 80 k-points, spin-polarised): 88 s on 16 vCPUs (AMD EPYC).", "r²SCAN+rVV10 single point (64 atoms, 80 k-points, spin-polarised): 91 s on 16 vCPUs (AMD EPYC).", "Together these used 48 vCPU-minutes."]}}